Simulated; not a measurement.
{"formula": "BaBeSiO4", "space_group": "Cm", "property": "Bader charges", "method": {"name": "r²SCAN, with Bader's analysis of the density", "program": "our DFT code", "known_error": "In our tests on over 100 crystals, our DFT code's and VASP's mean charges of an element differed by 0.01 e in the median, and by about 0.3 e at most, in perchlorates, where our DFT code's match a calculation with all the electrons."}, "notes": ["A Bader charge is not an oxidation state: in a salt it's usually smaller, and in an alloy it also counts how the atoms share the space.", "Our own script averages the atoms' charges, and gives any maximum of the density on a bond between two like atoms of a non-metal or metalloid to those atoms.", "The remaining notes are on the crystal's structure and ground state.", "A real form can lie above another if it is made at high pressure or temperature. DFT can also misrank two forms, as r²SCAN puts rutile above anatase, and hcp Co above bcc.", "The gap in r²SCAN is typically 20 to 30% too narrow, by our tests."], "values": {"mean_charges_e": {"Ba": 1.65, "Be": 1.77, "Si": 3.33, "O": -1.69}, "mean_basin_volumes_Å3": {"Ba": 24.7, "Be": 1.3, "Si": 2.8, "O": 16.3}}, "structure": {"cell": {"a": 8.804, "b": 5.241, "c": 5.024, "beta": 124.39}, "sites": [["Ba", "2a", 0, 0, 0], ["Be", "2a", 0.2711, 0, 0.7694], ["Si", "2a", 0.5198, 0, 0.5183], ["O", "2a", 0.3432, 0, 0.1457], ["O", "2a", 0.452, 0, 0.7595], ["O", "4b", 0.1458, 0.2491, 0.5878]], "relaxed_in": "r²SCAN", "starting_structure": "a calculated one from the Materials Project"}, "ground_state": {"method": "r²SCAN", "program": "our DFT code", "energy_above_hull_meV_per_atom": 8, "magnetic_order": "none"}, "notes_on_the_results": {"notes": ["The remaining notes are on the crystal's structure and ground state.", "The crystal lies 8 meV per atom above another structure of this formula, one from our own calculations in space group P6_3."]}, "run_times": {"this_property": ["Our DFT code, r²SCAN single point with Bader charges (7 atoms, 392 k-points): 16 s on 4 vCPUs (AMD EPYC)."]}}